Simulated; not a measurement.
{"formula": "HfNi4Zn", "space_group": "F-43m", "property": "electric field gradients and quadrupole couplings", "method": {"name": "r²SCAN", "program": "our DFT code", "known_error": "In our tests on 74 crystals, 83 quadrupole couplings of various elements lay typically 10% from the measured ones, and within 25% four times in five, though small ones can be far off."}, "notes": ["The gradients are for atoms at rest. Vzz is the tensor's principal value of largest size. A coupling is the size of eQVzz/h, for the isotope's tabulated quadrupole moment Q (Stone, IAEA, INDC(NDS)-0833, 2021).", "Spin–orbit coupling is left out, which can move the gradients at and beside Hf. In our tests it moved some heavy elements' by next to nothing, and Bi's in Bi₂Se₃ by over half.", "The gradient at Ni is less sure than the known error says. In our repeats of gradients over 0.3 × 10²¹ V/m² that passed our other checks, our DFT code's and VASP's sizes differed by over a quarter at 17 of 48 sites of Ni and 12 of 44 of Ir, against 4% of all others."], "structure": {"cell": {"a": 6.685}, "sites": [["Hf", "4a", 0, 0, 0], ["Ni", "16e", 0.6242, 0.6242, 0.6242], ["Zn", "4c", 0.25, 0.25, 0.25]], "relaxed_in": "r²SCAN", "starting_structure": "a calculated one from the Alexandria database"}, "values": {"sites": {"Hf": {"Vzz_1e21_V_per_m2": 0.0}, "Ni": {"Vzz_1e21_V_per_m2": -4.36, "asymmetry": 0.0, "Vzz_axis": "along ⟨111⟩", "isotope": "61Ni", "quadrupole_coupling_size_MHz": 17.1, "highest_NQR_line_MHz": 8.54}, "Zn": {"Vzz_1e21_V_per_m2": 0.0}}}, "ground_state": {"method": "r²SCAN", "program": "our DFT code", "energy_above_hull_meV_per_atom": 21, "magnetic_order": "none"}, "notes_on_the_results": {"notes": ["Among the atoms of Ni, Vzz lies along 4 different directions.", "By Löwdin's projections, Ni's d orbitals hold 8.88 electrons, and dxy + dx²−y² − (dxz + dyz)/2 − dz² is +0.05, with z along the axis of Vzz. These counts move charge from anions to cations, so they compare only between sites with like neighbours, and to about 0.03 electron. A positive imbalance makes Vzz more positive, but uneven p orbitals, which aren't counted, often outweigh it."]}, "run_times": {"this_property": ["Our DFT code, r²SCAN single point with electric field gradients, 2 runs (6 atoms): 18 s (14×14×14 k-mesh) and 30 s (17×17×17 k-mesh) on 4 vCPUs (AMD EPYC).", "Our DFT code, r²SCAN single point (6 atoms, 11×11×11 k-mesh): 16 s on 4 vCPUs (AMD EPYC).", "Together these used 4.3 vCPU-minutes."]}}